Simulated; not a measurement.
{"formula": "La2O3", "space_group": "P-3m1", "property": "point defect", "of": {"defect": "interstitial Au"}, "method": {"name": "DD-RSH-CAM supercell at one k-point, with the atoms relaxed from where r²SCAN left them after a search in PBEsol, and corrected for its size, with r²SCAN's changes of energy in a larger supercell of 120 atoms", "program": "VASP 6.6.1, with our DFT code for the band gap and the permittivities, and pydefect 0.10.1 for the correction", "known_error": "Only four levels of V to Ni in semiconductors were checked, which were 0.5 eV from measured ones on average and up to 1.2; those tests had no larger supercell, no relaxation in the hybrid and no 4d or 5d guest. This method failed a later check on impurities of many sorts, though it would have passed without the cases in Ge. It missed 6 of 24 measured levels, and we allowed at most a fifth. With each missed one put at a band edge, it was off by 19% of the gap on average, and a guess of mid-gap by 28%. That leaves out 82 more, which it hadn't settled or hadn't been run for. Of the 17 in hosts other than Ge it missed 3, and was off by 14%, against that guess's 25%."}, "notes": ["Charges from +3 to −1 were calculated, in a supercell of 60 atoms whose images lie 10.0 Å apart. There, at one mean-value k-point, away from Γ, VASP relaxed 15 defect structures with PBEsol, and then, with r²SCAN, the best at each charge that the defect held. A relaxation stops, often at its first step in the second functional, once it is predicted to gain under 4 meV more in the first or 8 meV in the second, and that gain is counted. One that runs out of steps may have up to 50 meV left. The size correction (after Kumagai and Oba) uses a static permittivity of 26 to 27 by axis.", "Where Au has a partly filled d or f shell, its levels are less sure, since its starting structures and spins come from semilocal functionals, and a hybrid too can misplace such a shell. Much of the conduction-band bottom lies on La, whose 4f levels r²SCAN misplaces, so the defect's levels are less sure than usual.", "No charge more positive than +3 was calculated, though it may reach one, so a level may be missing. Each charge's spin was chosen at a k-point that splits degenerate levels, and in PBEsol unless another came close there, so a higher one may be the true one. Only its likeliest places were calculated, so a lower one may have been missed. Only the nearest neighbours are listed, so longer bonds may be left out.", "In our tests on nine oxides of Zn, Cd or main-group metals, DD-RSH-CAM's gap was always wider than the measured one, by 0.7 eV on average. So this gap may be too wide, and levels may lie nearer one edge or both than is given.", "Spin–orbit coupling is left out, though it is strong in the 5d shell of Au, so any level or spin that involves that shell is less sure.", "The remaining notes are on the crystal's structure and ground state.", "The gap in r²SCAN is typically 20 to 30% too narrow, by our tests."], "structure": {"cell": {"a": 3.935, "c": 6.126}, "sites": [["La", "2d", "1/3", "2/3", 0.2461], ["O", "1a", 0, 0, 0], ["O", "2d", "1/3", "2/3", 0.6461]], "relaxed_in": "r²SCAN", "starting_structure": "a calculated one from the Materials Project"}, "values": {"host_band_gap_eV": 6.29, "stable_charges": [3, 1, -1], "further_charges_may_be_stable": true, "transition_levels": [{"charges": "+3/+1", "above_valence_band_eV": 2.13, "below_conduction_band_eV": 4.16}, {"charges": "+1/-1", "above_valence_band_eV": 4.09, "below_conduction_band_eV": 2.21}]}, "ground_state": {"method": "r²SCAN", "program": "our DFT code", "energy_above_hull_meV_per_atom": 0, "magnetic_order": "none"}, "notes_on_the_results": {"notes": ["VASP then relaxed the perfect cell and five of the defect's structures in DD-RSH-CAM, on the same lattice. The perfect cell's atoms moved by up to 0.01 Å, which gained 0.04 eV, and the defect's structures were given the same moves beforehand. The valence-band top is the perfect cell's highest level, moved by r²SCAN's step from its k-point to the true top. The gap of 6.29 eV is DD-RSH-CAM's by our DFT code on r²SCAN's structure, less the 0.03 eV by which relaxing narrowed it at the cell's k-point. DD-RSH-CAM's share of exact exchange falls from 100% at short range to 22% at long range, which is the inverse of the crystal's electronic permittivity, and is half way between at 0.3 Å.", "With r²SCAN, VASP also relaxed the states that are stable or nearly so in a larger supercell, of 120 atoms whose images lie 13.6 Å apart, and corrected them likewise. That changed their energies by −0.13 eV at +3, −0.15 eV at +2, −0.10 eV at +1, −0.11 eV at 0 and −0.16 eV at −1. DD-RSH-CAM wasn't run in that cell, and its energies at those charges are given the same changes.", "As the Fermi level rises through the gap, the defect's charge goes from +3 to +1, then −1. (+3/+1) lies 2.13 eV above the valence-band top and 4.16 eV below the conduction-band bottom. It takes more than one electron at once, but there the charge +2 lies 0.03 eV higher, so near that a negative U isn't shown. (+1/−1) lies 4.09 eV above the valence-band top and 2.21 eV below the conduction-band bottom. It takes more than one electron at once (negative U), and there the charge 0 lies 0.20 eV higher.", "Counting from the valence-band top, the study from r²SCAN's energies, in HSE06's gap of 5.3 eV, has (+3/+2) at 1.39 eV; (+2/+1) at 1.62 eV; (+1/−1) at 3.16 eV. That puts (+3/+2) 3.90 eV, (+2/+1) 3.67 eV and (+1/−1) 2.13 eV below HSE06's conduction-band bottom.", "At a charge of +3, it has 4 O at 1.97 to 2.03 Å, and one La atom has moved 1.1 Å away from it. At a charge of +1, it has 6 O at 2.33 to 2.58 Å. At a charge of −1, it has 7 O at 2.62 to 3.10 Å and 6 La at 2.81 to 2.85 Å.", "The defect's own relaxation in DD-RSH-CAM gained 0.08 eV at +3, 0.04 eV at +2, 0.02 eV at +1, 0.02 eV at 0 and 0.02 eV at −1.", "The following capture's numbers are only for information, and aren't settled, since one of its two states isn't counted as stable. At a charge of −1 the defect can capture a hole from the valence-band top, which frees 3.89 eV. The atoms then move, by 2.8 amu^½ Å in mass-weighted distance, and give 0.98 eV to phonons, so the emission peaks at 2.91 eV. Of that relaxation, 0.36 eV is the correction for the cell's size, mostly for the ions' polarisation beyond it. The motion and its forces are only those within the cell. By the forces that set off that motion, the phonons' mean energy is 60 meV, and so the Huang–Rhys factor is 16. That makes the band 0.57 eV wide at half its height in the cold, and 0.63 eV at 300 K. The two states' parabolas cross 2.2 eV up, which is the classical barrier to capture without light. Any error in DD-RSH-CAM's gap passes into these energies. This capture is at the level (0/−1), 3.89 eV above the valence-band top and 2.40 eV below the conduction-band bottom. That isn't among the levels above, since the state at a charge of 0 misses being stable by 0.20 eV where it comes nearest. In that state, with one unpaired electron and 38% of the atoms' spin on one Au, it has 6 O at 2.50 to 2.62 Å and 6 La at 2.85 to 2.91 Å.", "The functionals r²SCAN, HSE06 and DD-RSH-CAM agree that this defect can turn positive (a donor level) or negative (an acceptor level), but not on its charges: in r²SCAN it is stable at a charge of +3, +2, +1 and −1; in HSE06 and DD-RSH-CAM at +3, +1 and −1. A level counts here however deep it is, and needn't dope the crystal. Further charges may be stable in each. Of the levels that can be compared, (+1/−1) differs most: r²SCAN, HSE06 and DD-RSH-CAM put it 60%, 62% and 65% of the way up their gaps, and differ by 5% of the gap. These results aren't independent: each hybrid starts from r²SCAN's structures and spins and tries no other charge, and r²SCAN takes HSE06's band edges."]}, "run_times": {"this_property": ["Our DFT code, r²SCAN DFPT permittivity and Born charges with their ground state (5 atoms, 144 k-points, further k-points of its own for the field's response): 5 s on 16 vCPUs (Intel Xeon).", "Our DFT code, RPA@r²SCAN dielectric matrix at one q-point with its ground state (5 atoms, 9 k-points, 738 empty bands, 150 eV screening cutoff): 7 s on 4 vCPUs (AMD EPYC).", "Our DFT code, DD-RSH-CAM single point (5 atoms, 75 k-points): 6 s on 16 vCPUs (AMD EPYC).", "Our DFT code, DD-RSH-CAM's screened stand-in single point with band energies (5 atoms, 75 k-points, bands at 7 k-points): 91 s on 16 vCPUs (AMD EPYC).", "Our DFT code, r²SCAN single point (5 atoms, 144 k-points): 5 s on 4 vCPUs (AMD EPYC).", "Our DFT code, HSE06 single point with band energies (5 atoms, 75 k-points, bands at 7 k-points): 27 s on 16 vCPUs (AMD EPYC).", "Our DFT code, r²SCAN single point with band energies (5 atoms, 288 k-points, bands at 4 k-points): 5 s on 4 vCPUs (AMD EPYC).", "Our DFT code, r²SCAN DFPT Γ-point phonons, permittivity and Born charges with their ground state (5 atoms, 144 k-points, further k-points of its own for the field's response): 17 s on 4 vCPUs (AMD EPYC).", "pydefect, finite-size charge corrections, 26 runs: 2 to 4 s each on 4 vCPUs, summing to 77 s.", "Its runs, timed or not, include those on the perfect crystal, and the semilocal search for the defect's structures."]}}